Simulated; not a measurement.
{"formula": "Hf2ON2", "space_group": "P1", "property": "Bader charges", "method": {"name": "r²SCAN, with Bader's analysis of the density", "program": "our DFT code", "known_error": "In our tests on over 100 crystals, our DFT code's and VASP's mean charges of an element differed by 0.01 e in the median, and by about 0.3 e at most, in perchlorates, where our DFT code's match a calculation with all the electrons."}, "notes": ["Sites are numbered by element in the order of the structure's list, and are given only where an element's atoms differ by 0.05 e or more.", "A Bader charge is not an oxidation state: in a salt it's usually smaller, and in an alloy it also counts how the atoms share the space.", "Our own script averages the atoms' charges, and gives any maximum of the density on a bond between two like atoms of a non-metal or metalloid to those atoms.", "The values leave out spin–orbit coupling.", "The remaining notes are on the crystal's structure and ground state.", "The gap in r²SCAN is typically 20 to 30% too narrow, by our tests."], "values": {"mean_charges_e": {"Hf": 2.51, "O": -1.42, "N": -1.8}, "charges_of_unlike_sites_e": {"Hf1": 2.55, "Hf2": 2.51, "Hf3": 2.48, "Hf4": 2.49, "Hf5": 2.51, "Hf6": 2.52, "Hf7": 2.55, "Hf8": 2.51, "Hf9": 2.48, "Hf10": 2.54, "Hf11": 2.49, "Hf12": 2.51, "Hf13": 2.51, "Hf14": 2.51, "Hf15": 2.51, "Hf16": 2.51}, "mean_basin_volumes_Å3": {"Hf": 10.7, "O": 13.2, "N": 14.4}}, "structure": {"cell": {"a": 8.701, "b": 8.704, "c": 8.708, "alpha": 109.4, "beta": 109.61, "gamma": 109.39}, "sites": [["Hf", "1a", 0, 0, 0], ["Hf", "1a", 0.0002, 0.494, 0.4993], ["Hf", "1a", 0.0345, 0.2881, 0.8212], ["Hf", "1a", 0.2216, 0.2517, 0.5469], ["Hf", "1a", 0.2441, 0.0434, 0.7881], ["Hf", "1a", 0.2506, 0.5458, 0.2971], ["Hf", "1a", 0.2866, 0.8199, 0.0444], ["Hf", "1a", 0.4689, 0.7771, 0.7445], ["Hf", "1a", 0.4992, 0.0698, 0.5712], ["Hf", "1a", 0.4995, 0.5714, 0.0774], ["Hf", "1a", 0.528, 0.2713, 0.3159], ["Hf", "1a", 0.7201, 0.759, 0.5461], ["Hf", "1a", 0.7373, 0.5225, 0.7868], ["Hf", "1a", 0.7524, 0.0432, 0.3021], ["Hf", "1a", 0.784, 0.328, 0.0431], ["Hf", "1a", 0.961, 0.7828, 0.26], ["O", "1a", 0.015, 0.2602, 0.0701], ["O", "1a", 0.0249, 0.7662, 0.0313], ["O", "1a", 0.2041, 0.7599, 0.7583], ["O", "1a", 0.4802, 0.4883, 0.2787], ["O", "1a", 0.5179, 0.7951, 0.014], ["O", "1a", 0.5196, 0.0628, 0.8367], ["O", "1a", 0.8026, 0.5532, 0.5655], ["O", "1a", 0.9862, 0.0443, 0.2508], ["N", "1a", 0.0223, 0.5778, 0.297], ["N", "1a", 0.2146, 0.9884, 0.5176], ["N", "1a", 0.2381, 0.5702, 0.0533], ["N", "1a", 0.262, 0.5026, 0.5294], ["N", "1a", 0.2814, 0.0784, 0.0617], ["N", "1a", 0.3012, 0.3086, 0.827], ["N", "1a", 0.4801, 0.3105, 0.5484], ["N", "1a", 0.4905, 0.8065, 0.5173], ["N", "1a", 0.5101, 0.0176, 0.3211], ["N", "1a", 0.7026, 0.5232, 0.0144], ["N", "1a", 0.7174, 0.7723, 0.8064], ["N", "1a", 0.7371, 0.2601, 0.2428], ["N", "1a", 0.7603, 0.8073, 0.334], ["N", "1a", 0.7829, 0.2935, 0.7826], ["N", "1a", 0.9773, 0.0034, 0.747], ["N", "1a", 0.9768, 0.2714, 0.5607]], "relaxed_in": "r²SCAN", "starting_structure": "a calculated one from the Materials Project"}, "ground_state": {"method": "r²SCAN", "program": "our DFT code", "energy_above_hull_meV_per_atom": 0, "magnetic_order": "none"}, "run_times": {"this_property": ["Our DFT code, r²SCAN single point with Bader charges (40 atoms, 96 k-points): 1.8 min on 16 vCPUs (AMD EPYC)."]}}